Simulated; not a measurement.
{"material": "amorphous SiO₂/largely crystalline HfO₂ with an oxide layer of 50% La and 50% Zr", "family": "dipole layers between amorphous silica and largely crystalline hafnia", "design": {"dopant": "Zr", "codopant": "La", "share": 50}, "added_cations_1e14_per_cm2": {"La": 3.63, "Zr": 3.63}, "method": "Learned potentials made this structure. NEP89 quenched the two films, and PET-MAD relaxed them, and then, with every mass set to 25 u, melted the middle of the stack at 5000 K, held it at 3200 K for 4.5 ps, cooled it to 1400 K in 9 ps and then to 100 K, and relaxed it. r²SCAN at 500 eV (PAW, Γ point, dipole correction) then relaxed it for up to 12 steps, towards 0.12 eV/Å. Atoms tagged 0 stayed where the potentials put them, and those tagged 2 moved as one body. The undoped stacks' and crystalline oxides' values were calculated beforehand in the DFT code, with the same PAW files. A threshold shift is the vacuum step of a blank, which is the same stack with a layer of HfO₂, less this stack's.", "check_against_measurements": "This method missed its check: for six elements, differences between mean shifts were 0.32 V off, where 0.25 was allowed and predicting no change gives 0.44. That supports a large change's direction, and not its size. The other quantities are unchecked. No measured shift was compared for Zr.", "limits": "There is no silicon channel, gate metal or fixed charge, and the layer was put at the interface by hand. The potentials have no explicit long-range electrostatics. PET-MAD's energies favour large dipoles more than r²SCAN's do, so it probably exaggerates differences between layers. The slab's free faces can set its gap. The melt's height is fixed by an assumed volume for each oxide, which the added thickness mostly repeats.", "note": "This is one small glass. Its step scatters from glass to glass by 0.6 to 1.2 V, depending on the layer, so only the mean of many is a prediction. A state's shares are as the DFT code divides it among the atoms, and another division would give other shares.", "zero_of_the_shifts": "The blank only adds HfO₂ to HfO₂, which should shift nothing, yet its vacuum step lies 0.26 ± 0.05 V from that of the stack with no layer, for an unknown cause. So the zero of these shifts is unsure by about that much, and those from the blank were mostly more negative than the measured ones.", "threshold_shift_of_all_cells_V": {"mean": -0.437, "standard_error": 0.067, "cells": 128, "mean_from_the_stack_with_no_layer": -0.173}, "r2SCAN": {"vacuum_step_hafnia_less_silica_eV": -0.596, "slab_gap_eV": 4.187, "highest_filled_state_shares": {"O": 0.95, "Si": 0.0, "Hf": 0.04, "La": 0.0, "Zr": 0.0}, "lowest_empty_state_shares": {"O": 0.35, "Si": 0.04, "Hf": 0.0, "La": 0.03, "Zr": 0.58}, "threshold_shift_V": -0.68, "largest_force_left_eV_per_angstrom": 0.322, "dopants": {"La": {"effective_coordination_number": 5.18, "oxygen_bond_angstrom": 2.4, "share_of_its_oxygens_on_Si": 0.53, "share_of_its_oxygens_on_Hf": 0.53}, "Zr": {"effective_coordination_number": 5.39, "oxygen_bond_angstrom": 2.079, "share_of_its_oxygens_on_Si": 0.39, "share_of_its_oxygens_on_Hf": 0.65}}, "Si_O_Si_bridges": 40, "oxygens_on_one_Si": 16, "O_O_bonds": 0}, "structure_from_the_learned_potentials": {"cell_angstrom": [10.5, 10.5, 29.0], "elements": "O O O O O O Si O Si Si Si O O O O O Si Si Si O O O O O O Si Si Si O O O Si O O O O Si O O O O Si O O O O Si Si O O Si Si O O Si O O O O O Si Si Si Si O O O Si O O O Si O O Hf O O Hf Hf Hf O O O Hf O O O O Hf O O O Hf O O Hf O O O O Hf O Hf O O Hf O O O O O O Hf Hf Hf O Hf Hf O O O Hf Hf O Hf O O O Hf O Hf O O O O O O O O Hf Hf O O Hf O O O La La O O O O O Zr O O O Zr O La O O Zr La Zr", "tags": "0100011001001011101011011001110111101000011011110111000011000001101010102222111211211221221221212221112212222111221111111222111212112121212222111111111111111111111111", "positions_angstrom": [[2.609, 7.785, 8.095], [7.023, 0.579, 16.108], [5.663, 5.964, 8.312], [4.306, 8.141, 6.146], [8.296, 1.01, 5.983], [7.547, 8.413, 11.753], [10.22, 2.151, 11.258], [8.242, 5.737, 7.307], [5.286, 4.387, 8.245], [0.728, 6.449, 11.012], [10.488, 8.053, 6.26], [6.395, 3.799, 7.236], [6.976, 3.7, 11.992], [2.153, 3.563, 5.526], [5.447, 3.887, 9.79], [1.079, 9.881, 9.259], [5.598, 4.318, 11.364], [8.825, 5.439, 5.82], [1.311, 8.307, 8.883], [3.838, 4.085, 7.583], [4.275, 1.136, 9.743], [5.172, 5.773, 11.81], [0.274, 1.742, 5.816], [9.391, 2.841, 12.488], [8.157, 5.036, 13.848], [6.728, 1.001, 6.313], [0.624, 3.317, 6.061], [8.078, 3.535, 13.169], [7.74, 6.852, 9.603], [10.148, 3.129, 9.978], [6.477, 1.127, 7.941], [5.54, 0.346, 9.106], [9.1, 9.051, 9.687], [6.357, 10.321, 10.436], [2.046, 8.294, 14.335], [6.797, 8.0, 7.33], [0.855, 3.889, 9.215], [1.538, 8.068, 5.742], [9.853, 0.628, 8.011], [2.889, 5.972, 6.071], [6.051, 10.086, 5.889], [4.986, 6.869, 16.189], [2.27, 3.297, 9.744], [4.785, 4.361, 5.166], [5.148, 2.556, 14.816], [4.479, 3.28, 12.053], [4.049, 2.857, 13.655], [10.009, 10.363, 9.42], [9.567, 6.902, 5.522], [0.714, 5.408, 9.771], [6.467, 9.631, 11.952], [8.512, 7.854, 10.595], [9.976, 4.324, 5.491], [4.895, 9.647, 8.211], [7.15, 6.618, 8.124], [6.222, 2.207, 5.329], [1.218, 1.789, 11.706], [9.695, 7.001, 11.367], [7.487, 4.775, 5.057], [0.604, 3.731, 7.615], [3.409, 4.463, 6.049], [5.507, 8.925, 6.892], [6.265, 3.812, 5.616], [7.552, 5.747, 15.208], [4.3, 8.168, 15.518], [0.049, 7.833, 7.912], [1.494, 7.72, 10.373], [2.859, 7.511, 6.511], [1.44, 6.173, 12.414], [9.984, 9.557, 5.911], [9.602, 0.758, 10.703], [9.77, 0.587, 6.404], [8.839, 3.529, 21.929], [1.846, 8.78, 21.936], [7.09, 10.194, 22.414], [3.59, 1.134, 23.943], [1.939, 2.132, 17.91], [3.56, 0.729, 18.371], [1.764, 3.388, 19.745], [5.341, 2.281, 23.517], [5.348, 2.051, 17.875], [6.901, 7.36, 20.095], [3.595, 8.825, 23.894], [7.04, 0.711, 18.594], [3.705, 7.38, 20.053], [1.843, 6.058, 22.126], [7.092, 6.385, 23.938], [8.057, 2.437, 17.806], [7.091, 4.944, 22.412], [1.842, 3.53, 21.931], [7.008, 2.108, 20.048], [5.344, 3.527, 21.93], [3.591, 10.193, 22.417], [8.38, 7.592, 18.136], [8.841, 8.778, 21.932], [7.113, 5.998, 18.659], [0.093, 6.385, 23.94], [5.34, 0.807, 22.128], [7.092, 1.135, 23.938], [9.382, 9.478, 14.076], [10.093, 6.679, 17.437], [0.104, 4.503, 20.357], [8.84, 2.282, 23.514], [3.593, 3.576, 23.888], [1.977, 4.817, 18.327], [1.844, 7.529, 23.518], [1.842, 0.808, 22.128], [0.091, 1.136, 23.941], [3.593, 6.383, 23.939], [3.594, 2.162, 19.857], [8.931, 5.064, 18.383], [0.157, 7.474, 19.321], [0.092, 10.195, 22.416], [3.592, 4.944, 22.412], [8.909, 8.702, 19.777], [2.557, 7.612, 17.907], [5.313, 3.273, 19.851], [3.64, 5.928, 18.61], [10.416, 2.182, 19.444], [8.674, 6.737, 15.73], [0.306, 8.328, 16.465], [5.342, 7.53, 23.514], [1.842, 2.281, 23.516], [0.091, 8.826, 23.892], [5.324, 8.616, 19.851], [5.338, 10.027, 18.369], [7.144, 4.675, 20.275], [8.841, 0.805, 22.126], [1.836, 8.597, 19.757], [5.34, 8.779, 21.929], [8.592, 0.538, 14.8], [8.855, 10.271, 18.41], [5.342, 6.056, 22.124], [3.518, 9.963, 20.161], [7.089, 8.827, 23.888], [5.498, 7.175, 17.737], [7.092, 3.578, 23.89], [7.104, 9.904, 20.258], [0.089, 3.577, 23.887], [0.091, 4.945, 22.413], [8.842, 7.53, 23.517], [8.842, 6.057, 22.126], [0.136, 9.829, 20.3], [8.863, 3.512, 19.726], [0.533, 5.593, 15.982], [3.344, 0.105, 16.349], [5.044, 9.03, 12.534], [1.979, 3.998, 16.113], [4.939, 10.44, 14.606], [6.957, 0.126, 13.168], [1.734, 10.027, 18.223], [3.555, 4.652, 20.303], [3.526, 1.392, 13.155], [7.118, 4.683, 16.35], [3.076, 2.026, 11.02], [7.862, 2.551, 14.46], [3.878, 5.694, 16.412], [3.05, 4.012, 14.081], [6.658, 2.725, 16.34], [5.37, 4.76, 18.498], [3.694, 7.039, 13.075], [6.104, 6.526, 15.01], [10.078, 1.067, 16.088], [2.274, 8.808, 16.292], [10.365, 7.468, 14.125], [0.11, 0.8, 17.984]]}, "structure_after_r2SCAN": {"cell_angstrom": [10.5, 10.5, 29.0], "elements": "O O O O O O Si O Si Si Si O O O O O Si Si Si O O O O O O Si Si Si O O O Si O O O O Si O O O O Si O O O O Si Si O O Si Si O O Si O O O O O Si Si Si Si O O O Si O O O Si O O Hf O O Hf Hf Hf O O O Hf O O O O Hf O O O Hf O O Hf O O O O Hf O Hf O O Hf O O O O O O Hf Hf Hf O Hf Hf O O O Hf Hf O Hf O O O Hf O Hf O O O O O O O O Hf Hf O O Hf O O O La La O O O O O Zr O O O Zr O La O O Zr La Zr", "tags": "0100011001001011101011011001110111101000011011110111000011000001101010102222111211211221221221212221112212222111221111111222111212112121212222111111111111111111111111", "positions_angstrom": [[2.609, 7.785, 8.095], [6.928, 0.498, 15.82], [5.663, 5.964, 8.312], [4.306, 8.141, 6.146], [8.296, 1.01, 5.983], [7.622, 8.434, 11.722], [10.161, 2.097, 11.215], [8.242, 5.737, 7.307], [5.286, 4.387, 8.245], [0.734, 6.377, 10.905], [10.488, 8.053, 6.26], [6.395, 3.799, 7.236], [6.757, 3.476, 11.902], [2.153, 3.563, 5.526], [5.349, 3.813, 9.752], [1.053, 9.861, 9.293], [5.429, 4.235, 11.326], [8.825, 5.439, 5.82], [1.312, 8.302, 8.879], [3.838, 4.085, 7.583], [4.29, 1.124, 9.698], [5.158, 5.744, 11.673], [0.274, 1.742, 5.816], [9.275, 2.729, 12.435], [8.084, 5.057, 13.425], [6.728, 1.001, 6.313], [0.624, 3.317, 6.061], [7.936, 3.488, 13.002], [7.7, 6.82, 9.608], [10.107, 3.135, 9.982], [6.477, 1.127, 7.941], [5.554, 0.349, 9.076], [9.052, 9.026, 9.576], [6.448, 10.319, 10.327], [1.962, 8.323, 13.898], [6.797, 8.0, 7.33], [0.824, 3.861, 9.201], [1.538, 8.068, 5.742], [9.853, 0.628, 8.011], [2.889, 5.972, 6.071], [6.051, 10.086, 5.889], [4.944, 6.768, 15.71], [2.223, 3.256, 9.708], [4.785, 4.361, 5.166], [5.02, 2.517, 14.602], [4.17, 3.377, 12.038], [3.809, 2.656, 13.558], [9.972, 10.334, 9.395], [9.567, 6.902, 5.522], [0.684, 5.415, 9.62], [6.526, 9.663, 11.833], [8.51, 7.846, 10.524], [9.976, 4.324, 5.491], [4.895, 9.647, 8.211], [7.15, 6.618, 8.124], [6.222, 2.207, 5.329], [1.142, 1.718, 11.683], [9.719, 6.989, 11.223], [7.487, 4.775, 5.057], [0.604, 3.731, 7.615], [3.409, 4.463, 6.049], [5.507, 8.925, 6.892], [6.265, 3.812, 5.616], [7.488, 5.848, 14.732], [4.198, 8.091, 15.157], [0.049, 7.833, 7.912], [1.541, 7.677, 10.353], [2.859, 7.511, 6.511], [1.423, 6.009, 12.272], [9.984, 9.557, 5.911], [9.52, 0.724, 10.652], [9.77, 0.587, 6.404], [8.719, 3.217, 21.375], [1.726, 8.468, 21.382], [6.969, 9.882, 21.86], [3.469, 0.822, 23.389], [1.781, 1.747, 17.569], [3.459, 0.458, 17.98], [1.674, 3.097, 19.228], [5.221, 1.969, 22.963], [5.168, 1.761, 17.483], [6.812, 7.071, 19.598], [3.475, 8.513, 23.34], [6.892, 0.467, 18.055], [3.586, 7.038, 19.4], [1.722, 5.746, 21.572], [6.972, 6.073, 23.384], [7.83, 2.42, 17.411], [6.971, 4.632, 21.859], [1.722, 3.218, 21.378], [6.858, 1.792, 19.581], [5.224, 3.215, 21.376], [3.47, 9.881, 21.864], [8.248, 7.364, 17.624], [8.721, 8.466, 21.378], [7.039, 5.733, 18.13], [-0.028, 6.072, 23.386], [5.22, 0.494, 21.574], [6.971, 0.823, 23.385], [9.43, 9.699, 13.771], [10.001, 6.542, 16.937], [0.027, 4.24, 19.806], [8.72, 1.97, 22.96], [3.472, 3.264, 23.334], [1.875, 4.391, 17.672], [1.723, 7.217, 22.964], [1.722, 0.496, 21.574], [-0.03, 0.824, 23.387], [3.473, 6.071, 23.385], [3.474, 1.858, 19.462], [8.882, 4.882, 17.913], [0.02, 7.216, 18.869], [-0.029, 9.883, 21.863], [3.472, 4.632, 21.858], [8.738, 8.451, 19.25], [2.296, 7.195, 17.333], [5.201, 2.971, 19.321], [3.474, 5.566, 17.892], [10.247, 1.899, 19.005], [8.571, 6.89, 15.202], [0.205, 8.262, 16.05], [5.222, 7.218, 22.96], [1.721, 1.969, 22.962], [-0.03, 8.514, 23.338], [5.215, 8.284, 19.284], [5.213, 9.731, 17.812], [6.982, 4.386, 19.715], [8.721, 0.493, 21.572], [1.76, 8.202, 19.242], [5.22, 8.466, 21.375], [8.521, 0.641, 14.57], [8.695, 10.031, 17.866], [5.222, 5.744, 21.57], [3.447, 9.623, 19.676], [6.969, 8.515, 23.335], [5.421, 6.96, 17.284], [6.971, 3.266, 23.336], [6.965, 9.612, 19.7], [-0.032, 3.265, 23.333], [-0.029, 4.633, 21.86], [8.722, 7.218, 22.963], [8.722, 5.745, 21.572], [0.003, 9.608, 19.706], [8.751, 3.279, 19.213], [0.204, 5.377, 15.502], [3.173, -0.022, 15.921], [5.104, 9.049, 12.349], [1.001, 3.337, 15.681], [4.983, 10.36, 14.488], [6.978, 0.212, 12.992], [1.728, 9.667, 17.796], [3.478, 4.373, 19.676], [3.59, 1.182, 12.881], [7.077, 4.847, 15.94], [2.996, 1.92, 10.944], [7.735, 2.656, 14.376], [3.914, 5.548, 15.802], [2.518, 3.374, 14.083], [6.384, 2.914, 16.14], [5.35, 4.323, 17.757], [3.63, 7.157, 12.696], [6.045, 6.594, 14.489], [10.024, 1.159, 15.874], [2.195, 8.656, 15.863], [10.242, 7.609, 13.729], [0.046, 0.411, 17.722]]}, "run_times": ["melt and quench of 2 cells with the learned potential PET-MAD, 64 runs (166 atoms): 2,901 to 5,282 s each on 4 vCPUs (AMD EPYC, Intel Xeon).", "r²SCAN relaxation, 128 runs (166 atoms): 140 to 1,942 s each on 16 vCPUs (AMD EPYC, Intel Xeon).", "HSE06 single point, 4 runs (166 atoms): 425 to 568 s each on 16 vCPUs (AMD EPYC)."]}